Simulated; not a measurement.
{"title": "A matched pair for the selective deposition of Ru: Ru(dmpd)₂, with BuSH as the inhibitor, on Ru(0001) and on SiOCH", "precursor": "Ru(dmpd)₂ [bis(2,4-dimethylpentadienyl)ruthenium]", "inhibitor": "BuSH [butanethiol]", "co-reactant": "H₂ [hydrogen]", "series": ["Selective deposition: each precursor, after BuSH [butanethiol], on two surfaces. The first is bare Ru(0001), and the second is methylated amorphous SiO₂ (a model of SiOCH), with 2.8 Si–CH₃ and 1.4 OH per nm²", "Selective deposition: Ru(dmpd)₂ [bis(2,4-dimethylpentadienyl)ruthenium], after each inhibitor, on two surfaces. The first is bare Ru(0001), and the second is methylated amorphous SiO₂ (a model of SiOCH), with 2.8 Si–CH₃ and 1.4 OH per nm²"], "method": "Plane-wave PAW DFT, on periodic slabs. Learned potentials quenched any glass and proposed the poses and paths, and r²SCAN+rVV10 refined the lowest, so it gives the structures, bond lengths and charges. The other functionals' energies are single points on those structures, with hybrids only where the slab has a gap. A lower pose or path may exist, and only a few sorts of first reaction were searched. On a layer those were up to three sorts at what is left of the surface, and one attack on the inhibitor.", "known_errors": "Such calculations failed our test of whether they predict a measured selectivity. A kinetic rule, which we fixed beforehand, turned their energies into a call of growth on one surface, on the other, or with no selectivity. It was right for 22 of 50 published cases (44%), where always saying “no selectivity” is right for 25. Of the 25 selective cases it got 6 and had 3 backwards, and it called 9 of the other 25 selective. Where all the functionals agreed it was right for 19 of 38. On 24 further cases it got 11, as does that same guess. This tests the slabs, the energies and that rule together, and says nothing of any one energy's accuracy. The simpler comparisons of rates that are given here weren't tested themselves, and neither they nor the methods' agreement should be read as a forecast of whether or where a film grows. Each surface is one small, ideal patch, which is taken to stay as it is. A rate is that of the most reactive site that was found, however scarce, so a face with few such sites can seem as reactive as one with many. Steps, grain boundaries, dirt, later reactions, the precursor's decomposition in the gas and the growth of nuclei are left out, so a ratio of first steps' rates isn't a film's selectivity. This method's transition states missed our check against measurements: r²SCAN+rVV10 put 18 of 19, mostly of small molecules on silicon and metals, lower against the gas than experiments do, and was off by 0.38 eV on average (76% of their mean size, or 3.7 decades in a rate at 250 °C), and rev-vdW-DF2 by 0.30 eV (59%). A second check judged r²SCAN+rVV10's mean errors by pass marks that we fixed beforehand. Its measurements are mostly of small molecules, and its desorptions mostly of weakly bound ones, near 200 K. The 55 free-energy barriers to desorption from metals were 22% off, mostly too high, which passes, but is no better than guessing one value for all (rev-vdW-DF2 was 30% off, mostly too low, and misses). Without Au and Ag r²SCAN+rVV10's error is 32%, which would miss. The 31 on bare oxides and graphite were 18% off, which passes (rev-vdW-DF2 was 29% off, and misses). The 20 prefactors of desorption were 1.5 decades off, mostly too high, which only just passes, but is no better than guessing one value for all. The 16 free-energy barriers to a first reaction on metals were 26% off, mostly too low, which misses (rev-vdW-DF2 was 26% off, mostly too low, and misses). The 14 free-energy barriers to a layer's decomposition on metals were 51% off, mostly too high, which misses, and is no better than guessing one value for all (rev-vdW-DF2 was 50% off, and misses). The worst was four times too high, in a perfect layer that left its fragments no free site, and 3 more layers gave no value. The 10 chances that a precursor reacts at a collision were 4.2 decades off, too high in 8, which misses, and is no better than guessing one value for all (rev-vdW-DF2 was 4.0 decades off, too high in 8, and misses). About half of those references are our estimates from the dose that saturates a face, whereas the calculation is for its best site. The 12 chances that H₂ or CH₄ reacts at a collision with a metal were 1.6 decades off, too high in 12, which passes (rev-vdW-DF2 was 1.0 decades off, too high in 10, and passes). The 43 full layers' densities were 27% off, which misses. On metals the outcome was right for 42 of 43 molecules that react on heating, and 18 of 27 that leave whole, which misses. Another 5 of its slowest cases hadn't ended. No rate was checked for a precursor of Mo, Ru or Hf, on a native oxide, or for any precursor on a layer. The SiOCH slab may not be in its lowest form. ", "definitions": "Energies are electronic ones, in eV, with no zero-point term. A binding energy, a top and a reaction energy count from the surface and the molecule apart, and are negative where they lie lower. A reaction's top is its highest saddle, or what stands in for one, and its products may lie higher still. Its barrier is that top above the whole molecule's bound state, as it's given. No barrier was searched between that state and the gas or a path's start, so the desorption barrier is taken as the binding's size. A reaction's values are those of the site where its path was followed, and its product may lie lower at another. A table of the fastest reaction's rates takes each method's own fastest at each temperature. But on a layer each reaction's way in from the gas was followed too, and gives the top where it's the harder step. A layer's loss counts from the intact layer, with any co-reactant apart. It's that of one of the better-held molecules, so a weaker one may go sooner, and the last ones later. A method that has no value for it is given r²SCAN+rVV10's in the fates. Those and the uptakes are a freshly dosed layer's, before any co-reactant. A star marks what is bound to the surface, and ·H a molecule or ligand that has taken up a hydrogen.", "rates": {"about": "Rates are by transition-state theory, from each named method's energies on r²SCAN+rVV10's structures, with a value for each temperature. The spread is the range of the methods' logarithms. rev-vdW-DF2 and optB88-vdW are close kin, so their agreement shows little. Gases are ideal, with their translation, rigid rotation, symmetry number and spin. Calculated vibrations are r²SCAN+rVV10's harmonic ones, of the whole molecule and of the surface's light atoms that it engages. A small imaginary one counts as real, and any under 50 cm⁻¹ is raised to that. Estimated vibrations come from a rule of ours, which turns a gas's rigid motions into soft vibrations and is fitted to calculated ones, so their prefactors are only typical ones. On 919 calculated states, most of them outside that fit, it misses the free energy's thermal part by 12% on average (about 13-fold in a rate at 280 °C), and by far more with bulky ligands, so it's shifted to match a like calculated state where there is one. For a bulky precursor that is bonded or reacting on an insulator's layer, that shift instead comes from fits of ours to how tightly its structure is held, made on about 4,000 calculated states. With each face left out in turn, they miss those states' thermal part by 5% on average (about threefold in a rate at 250 °C). They're less sure in the most crowded states, and at a top that is no saddle. On a conductor's layer the same fits are used, and are less sure, since they were made on insulators. They're corrected there by half of their mean miss on the clean face, for that precursor or else for others. Every site is taken to cover 0.2 nm², to match the calculated one, to ignore its neighbours and to trap each molecule that strikes it while it's empty. Desorption follows from that by detailed balance. “At once” marks a constant over kT/h, about 10¹³ s⁻¹, where this theory fails and no spread is given. A reaction's rate is how fast an unreacted site is converted for good, if that were its only reaction. A product can fall back until its by-product leaves, or until a further step uses it up, which is assumed to take a second. Only the time that a site spends unreacted is counted, so a rate can exceed that step's. A layer's group that leaves as a molecule counts as lost only once it's in the gas. An H atom that splits off an arriving molecule on a metal is assumed not to return. The rate includes the wait for a molecule, so it can't exceed the collisions, and methods that all reach that limit may still differ on the barrier. Tunnelling, other conformers and a weakly bound molecule's free gliding are left out, so the spread isn't the whole error. These are single steps on an ideal face, and not rates of growth.", "celsius": [150, 250, 350], "pressures_Pa": {"precursor": 10, "inhibitor": 100, "co-reactant": 100}}, "surfaces": {"Ru(0001)": {"is": "bare Ru(0001)", "work_function_eV": {"r²SCAN+rVV10": 5.15}}, "SiOCH": {"is": "methylated amorphous SiO₂ (a model of SiOCH), with 2.8 Si–CH₃ and 1.4 OH per nm²", "note": "This is one patch of 1.5 nm² of one glass, whose sites differ from each other and from other patches'. It has strained small rings, and hollows about 5 Å deep. Its methyls are all on top, where a real low-k film also has them inside, and often pores.", "slab's_band_edges_from_the_vacuum_eV": {"r²SCAN+rVV10": {"highest_filled": -7.73, "lowest_empty": -1.43}, "HSE06-D3(BJ)": {"highest_filled": -8.57, "lowest_empty": -1.24}}}}, "precursor_on_the_clean_surfaces": {"Ru(0001)": {"doubts": ["Some of these results are doubtful; see the notes after them."], "whole_molecule": {"shortest_distances_Å": {"its Ru to the face's Ru": 2.62, "its C to the face's Ru": 2.16}, "its_most_stretched_bond": "Ru–C, by 91%", "bader_charge_of_the_bound_molecule_e": -0.93, "binding_energy_eV": {"r²SCAN+rVV10": -3.71, "rev-vdW-DF2": -3.01, "optB88-vdW": -2.71, "spread": "1.00 eV (27%)"}, "vibrations": "calculated", "desorption": {"log10_prefactor_per_second_at_250_C": 19.7, "log10_rate_constant_per_second": {"r²SCAN+rVV10": [-27.1, -18.2, -12.1], "rev-vdW-DF2": [-18.8, -11.4, -6.5], "optB88-vdW": [-15.1, -8.5, -4.0], "spread": [12.0, 9.7, 8.1]}}}, "fastest_reaction_by_r²SCAN+rVV10_at_250_C": {"equation": "Ru(dmpd)₂ → C₁₄H₂₁Ru* + H*, by C–H scission", "doubts": ["Some of these results are doubtful; see the notes after them."], "sort": "scission of one of its C–H bonds", "lengths_at_its_top_Å": {"C–H, parting": 1.42}, "bader_charge_of_the_gas's_atoms_at_its_end_e": -1.31, "reaction_energy_eV": {"r²SCAN+rVV10": -4.45, "rev-vdW-DF2": -3.7, "optB88-vdW": -3.37, "spread": "1.08 eV (24%)"}, "vibrations": "calculated", "notes_on_the_results": {"doubts": ["On its path the molecule comes near its periodic image, so the values include that contact.", "Its reaction energy is that of a lower form of the product, to which no way was calculated."]}}, "notes_on_the_results": {"doubts": ["The bound molecule comes within 2.5 Å of its periodic image, so its energy includes that contact.", "The bound molecule has a bond far longer than in the gas (Ru–C, by 91%), so it's only loosely called whole. Its binding, and the barriers that count from it, are those of a molecule that has already opened or partly come apart."]}}}, "inhibitor_on_the_clean_surfaces": {"Ru(0001)": {"whole_molecule": {"shortest_distances_Å": {"its S to the face's Ru": 2.3}, "bader_charge_of_the_bound_molecule_e": -0.01, "binding_energy_eV": {"r²SCAN+rVV10": -2.08, "rev-vdW-DF2": -1.77, "optB88-vdW": -1.71, "spread": "0.37 eV (18%)"}, "vibrations": "calculated", "desorption": {"log10_prefactor_per_second_at_250_C": 18.3, "log10_rate_constant_per_second": {"r²SCAN+rVV10": [-5.8, -1.2, 1.9], "rev-vdW-DF2": [-2.1, 1.8, 4.5], "optB88-vdW": [-1.4, 2.4, 4.9], "spread": [4.4, 3.6, 3.0]}}}, "fastest_reaction_by_r²SCAN+rVV10_at_250_C": {"equation": "BuSH → SBu* + H*, by S–H scission", "sort": "scission of its S–H bond", "lengths_at_its_top_Å": {"S–H, parting": 1.4}, "bader_charge_of_the_gas's_atoms_at_its_end_e": -0.54, "reaction_energy_eV": {"r²SCAN+rVV10": -3.55, "rev-vdW-DF2": -3.14, "optB88-vdW": -3.02, "spread": "0.53 eV (15%)"}, "vibrations": "calculated", "log10_prefactor_per_second_at_250_C": 12.3}, "other_reactions": [{"equation": "BuSH → C₄H₉S* + H*, by C–H scission", "doubts": ["Some of these results are doubtful; see the notes after them."], "r²SCAN+rVV10": {"reaction_energy_eV": -2.51}, "notes_on_the_results": {"doubts": ["Its reaction energy is that of a lower form of the product, to which no way was calculated."]}}]}, "SiOCH": {"cell": "1.45 nm², 109 atoms before the gas, 1×1 k-points and 540 eV", "whole_molecule": {"shortest_distances_Å": {"its S to the face's H": 2.22, "its H to the face's O": 2.27}, "bader_charge_of_the_bound_molecule_e": 0.06, "binding_energy_eV": {"r²SCAN+rVV10": -0.76, "rev-vdW-DF2": -0.75, "optB88-vdW": -0.96, "HSE06-D3(BJ)": -0.87, "ωB97M-V": -0.77, "spread": "0.21 eV (28%)"}, "vibrations": "calculated", "desorption": {"log10_prefactor_per_second_at_250_C": 16.9, "log10_rate_constant_per_second": {"r²SCAN+rVV10": [9.3, 10.8, 11.7], "rev-vdW-DF2": [9.4, 10.8, 11.8], "optB88-vdW": [6.8, 8.8, 10.1], "HSE06-D3(BJ)": [7.9, 9.6, 10.8], "ωB97M-V": [9.1, 10.6, 11.6], "spread": [2.6, 2.0, 1.7]}}}, "fastest_reaction_by_r²SCAN+rVV10_at_250_C": {"equation": "OH* + BuSH → SBu* + H₂O", "sort": "condensation of its S–H with the face's O–H group", "lengths_at_its_top_Å": {"S–H, parting": 1.76, "Si–O, parting": 1.8, "H–O, forming": 1.11, "Si–S, forming": 2.4}, "reaction_energy_with_the_by_product_in_the_gas_eV": {"r²SCAN+rVV10": 0.29, "rev-vdW-DF2": 0.25, "optB88-vdW": 0.14, "HSE06-D3(BJ)": 0.13, "ωB97M-V": 0.24, "spread": "0.16 eV (55%)"}, "desorption_barrier_of_the_by_product_eV": {"r²SCAN+rVV10": 0.32, "rev-vdW-DF2": 0.26, "optB88-vdW": 0.31, "HSE06-D3(BJ)": 0.26, "ωB97M-V": 0.28, "spread": "0.06 eV (19%)"}, "vibrations": "calculated and estimated", "log10_prefactor_per_second_at_250_C": 11.5}, "other_reactions": [{"equation": "BuSH → SBu* + H*, by S–H scission, opening one of the face's Si–O bonds", "r²SCAN+rVV10": {"reaction_energy_eV": -0.4}, "notes_on_the_results": {"doubts": ["At 250 °C its product mostly falls back."]}}]}}, "inhibitor_layers": {"Ru(0001)": {"form": "a layer of C₄H₉S from BuSH, held by S–Ru bonds (BuSH → C₄H₉S* + ½ H₂)", "molecules_in_the_cell": 9, "molecules_per_nm2": 5.7, "height_Å": 7.7, "bonds_to_the_face": {"S–Ru": {"for_each_molecule": 2.8, "mean_Å": 2.37}}, "share_of_the_face_hidden_from_above": 0.99, "widest_opening_from_above_Å": 0.2, "widest_opening_with_one_missing_Å": 2.3, "energy_of_adding_the_first_eV": {"r²SCAN+rVV10": -2.93, "rev-vdW-DF2": -2.64, "optB88-vdW": -2.6, "spread": "0.33 eV (11%)"}, "loss_by_heat": {"equation": "C₄H₉S* → C₄H₉* + S*", "doubts": ["Some of these results are doubtful; see the notes after them."], "reaction_energy_eV": {"r²SCAN+rVV10": 0.16, "rev-vdW-DF2": 0.11, "optB88-vdW": 0.09, "spread": "0.07 eV (44%)"}, "vibrations": "calculated and estimated", "log10_rate_of_crossing_its_top_per_molecule_per_second": {"r²SCAN+rVV10": [4.7, 6.3, 7.4], "rev-vdW-DF2": [5.4, 6.8, 7.8], "optB88-vdW": [5.0, 6.5, 7.6], "spread": [0.7, 0.5, 0.4]}, "notes_on_the_results": {"doubts": ["By r²SCAN+rVV10 at 250 °C its product mostly falls back, so its rate of crossing is an upper limit on its decomposing by this path.", "In C₄H₉S* → C₄H₉* + S* nothing was followed to the gas. Its products were reached by no joined path, and may still lie far above their lowest places. So the molecule may decompose nearly as fast as it crosses that top.", "Its reaction energy is that of a lower form of the product, to which no way was calculated.", "The layer is crowded, in that its weakest molecule gains 1.0 eV less than a lone one in r²SCAN+rVV10. Any one molecule's loss can relieve that, so a fast loss may only thin the layer.", "Some states of C₄H₉S* → C₄H₈ + SH* were found at another of the layer's molecules than its first path, so the atoms that are listed for those may be a bystander's."]}}, "loss_by_H₂": {"equation": "C₄H₉S* + H₂ → BuSH + H*", "doubts": ["Some of these results are doubtful; see the notes after them."], "note": "In r²SCAN+rVV10 its top is crossed far faster than this, and the rate is set by the escape of what leaves.", "reaction_energy_with_the_by_product_adsorbed_eV": {"r²SCAN+rVV10": 0.46, "rev-vdW-DF2": 0.58, "optB88-vdW": 0.65, "spread": "0.19 eV (41%)"}, "reaction_energy_with_the_by_product_in_the_gas_eV": {"r²SCAN+rVV10": 1.57, "rev-vdW-DF2": 1.49, "optB88-vdW": 1.74, "spread": "0.25 eV (16%)"}, "vibrations": "calculated", "log10_rate_per_molecule_per_second": {"r²SCAN+rVV10": [-9.5, -5.2, -2.9], "rev-vdW-DF2": [-7.8, -4.5, -2.4], "optB88-vdW": [-10.8, -6.9, -4.3], "spread": [3.0, 2.4, 1.9]}, "notes_on_the_results": {"doubts": ["Another proposed path, which might be lower, came to nothing in DFT.", "A stretch of its way has no located saddle, and a higher one may lie there.", "Its saddle is very loose, or another motion's.", "This is of H₂'s binding. No bound state of the whole molecule was found.", "The layer is crowded, in that its weakest molecule gains 1.0 eV less than a lone one in r²SCAN+rVV10. Any one molecule's loss can relieve that, so a fast loss may only thin the layer."]}}}, "SiOCH": {"no_layer": "No layer was built, since by r²SCAN+rVV10 the whole molecule leaves within a second even at 100 °C, and no reaction that was found would leave a lasting product within an hour at 1 kPa and up to 400 °C."}}, "precursor_on_a_full_layer": {"Ru(0001)": {"note": "These take the layer as given, though r²SCAN+rVV10 doesn't show it to stay at 150 or 250 or 350 °C.", "whole_molecule": {"shortest_distances_Å": {"its H to an inhibitor's H": 2.2}, "height_of_its_Ru_above_the_undisturbed_layer's_highest_heavy_atom_Å": 3.6, "bader_charge_of_the_bound_molecule_e": 0.02, "binding_energy_eV": {"r²SCAN+rVV10": -0.55, "rev-vdW-DF2": -0.48, "optB88-vdW": -0.73, "spread": "0.25 eV (45%)"}, "vibrations": "estimated", "desorption": {"log10_rate_constant_per_second": {"r²SCAN+rVV10": ["at once", "at once", "at once"], "rev-vdW-DF2": ["at once", "at once", "at once"], "optB88-vdW": [11.6, "at once", "at once"]}}}}}, "precursor_on_a_layer_with_one_molecule_missing": {"Ru(0001)": {"note": "These take the layer as given, though r²SCAN+rVV10 doesn't show it to stay at 150 or 250 or 350 °C.", "whole_molecule": {"shortest_distances_Å": {"its H to an inhibitor's H": 2.09}, "height_of_its_Ru_above_the_undisturbed_layer's_highest_heavy_atom_Å": 2.2, "bader_charge_of_the_bound_molecule_e": 0.01, "binding_energy_eV": {"r²SCAN+rVV10": -0.68, "rev-vdW-DF2": -0.58, "optB88-vdW": -0.87, "spread": "0.29 eV (43%)"}, "vibrations": "estimated", "desorption": {"log10_rate_constant_per_second": {"r²SCAN+rVV10": [12.2, "at once", "at once"], "rev-vdW-DF2": ["at once", "at once", "at once"], "optB88-vdW": [9.9, 11.6, 12.8]}}}, "fastest_reaction_by_r²SCAN+rVV10_at_250_C": {"equation": "Ru(dmpd)₂ → C₁₄H₂₁Ru* + H*, by C–H scission", "doubts": ["Some of these results are doubtful; see the notes after them."], "sort": "scission of one of its C–H bonds", "lengths_at_its_top_Å": {"C–H, parting": 1.77}, "reaction_energy_eV": {"r²SCAN+rVV10": 0.53, "rev-vdW-DF2": 0.68, "optB88-vdW": 0.4, "spread": "0.28 eV (53%)"}, "vibrations": "estimated", "log10_prefactor_per_second_at_250_C": 12.6, "notes_on_the_results": {"doubts": ["Its saddle wasn't followed down to the reactants and the products.", "Its product has a RuC₁₄H₂₁ with no bond to the face or the layer. Whether that would stay wasn't calculated."]}}}}, "comparison": {"about": "These are calculated steps on ideal slabs, and no forecast of whether or where a film grows, even where the methods agree. A rule that we built on such steps called 22 of 50 published cases of selective deposition rightly (44%), where always saying “no selectivity” gets 25. What follows comes from the same states as the rates above. The precursor's uptake is how often an empty site gains it for at least a second. Where the bound molecule stays that long, every collision is assumed to count, less any that a calculated saddle before that state turns back. Otherwise it's the collisions times the chance of its likeliest reaction that leaves its central atom there. It has a range where a product can fall back or carry that atom off, or where the whole molecule, if it ignored its neighbours, would fill most sites but leaves within a second, as the further step that uses that state up takes a second or no time. Where r²SCAN+rVV10 has a by-product leave within that second, its calculated exit is the further step, and gives no range. By our own criterion the inhibitor stays where a lone molecule takes the layer's form within 100 s at 100 Pa, and then can't return to the gas within a second. A form that loses an H to a metal, or an acidic one to a bare metallic nitride's N or a metal's adsorbed O (whose hop to the metal is assumed), stays instead unless it's over 0.2 eV uphill in free energy, with that H adsorbed or gone as H₂ at 0.1 Pa, and always where we lack the H's energy. The layer is then taken to be complete, unless heat removes one of its molecules, or takes one over the top of a scission on a metal (other than a β hydrogen's), within a second, which may only thin it, and the precursor then has no rate. Nor has it where a form that wouldn't last crosses such a top, or loses one of two fragments other than H, sooner than it returns to the gas. Otherwise, where no form stays the surface is taken to be clean, though a few molecules may still break there, and where only another form does, whose layer wasn't calculated, the precursor has no rate. A layer is full by our own cut-off on what a further molecule gains, and a missing molecule's site is as it was before the inhibitor came. Further bonds, cross-links and reactions of a molecule's leftover ligands are left out, and only a few sorts of loss were searched. A form that has given off a by-product is assumed not to return, though on a hydroxylated oxide it might, by taking a neighbouring OH's proton.", "the_inhibitor's_fate": {"Ru(0001)": {"r²SCAN+rVV10": ["thins or decomposes", "thins or decomposes", "thins or decomposes"], "rev-vdW-DF2": ["thins or decomposes", "thins or decomposes", "thins or decomposes"], "optB88-vdW": ["thins or decomposes", "thins or decomposes", "thins or decomposes"]}, "SiOCH": {"r²SCAN+rVV10": ["reacts too slowly to stay", "reacts too slowly to stay", "reacts too slowly to stay"], "rev-vdW-DF2": ["reacts too slowly to stay", "reacts too slowly to stay", "reacts too slowly to stay"], "optB88-vdW": ["reacts too slowly to stay", "reacts too slowly to stay", "reacts too slowly to stay"], "HSE06-D3(BJ)": ["reacts too slowly to stay", "reacts too slowly to stay", "reacts too slowly to stay"], "ωB97M-V": ["reacts too slowly to stay", "reacts too slowly to stay", "reacts too slowly to stay"]}}, "log10_of_the_precursor's_uptake_on_Ru(0001)_over_that_on_SiOCH": {"without the inhibitor": {"r²SCAN+rVV10": [10.8, 9.5, 8.7], "rev-vdW-DF2": [11.5, 10.2, 9.3], "optB88-vdW": [7.7, 7.0, 6.6], "spread": [3.8, 3.2, 2.7]}}, "at_250_C": {"the inhibitor": "By r²SCAN+rVV10, on Ru(0001) the inhibitor thins or decomposes, and on SiOCH it reacts too slowly to stay. On Ru(0001) heat breaks up a better-held molecule of the layer in very roughly 10^-6 s (C₄H₉S* → C₄H₉* + S*, +0.2 eV), though its fragments may rejoin. What that leaves can differ from the calculated gap.", "without the inhibitor": "By r²SCAN+rVV10, on Ru(0001) the precursor binds by 3.7 eV and stays, and is assumed to be taken up at every collision, which is an upper limit, as any barrier on its way in is left out. On Ru(0001) its bound state already has a bond far longer than in the gas, and so is partly reacted. On SiOCH the precursor is taken up by reacting (O–H* + Ru(dmpd)₂ → O–Ru(dmpd)* + Hdmpd), at about 10^-5 s⁻¹. On SiOCH that reaction may have an easier way than the one that is given, so the rate may be too low. Its calculated uptake is at least tenfold faster on Ru(0001) by all 3 methods."}}, "run_times": {"about": "Measured hours of all the calculations that this pair draws on, most of which other records share. A card is a GPU.", "programs": ["dft", "dft", "PET-MAD-S 1.6.0", "dft-python", "simple-dftd3 1.7"], "r²SCAN+rVV10": {"core_hours": 2104.58, "card_hours": 0.41}, "rev-vdW-DF2": {"core_hours": 209.63}, "optB88-vdW": {"core_hours": 252.96}, "HSE06-D3(BJ)": {"core_hours": 9.03, "card_hours": 0.05}, "ωB97M-V": {"core_hours": 106.75, "card_hours": 0.09}, "searches, and other runs": {"core_hours": 850.18, "card_hours": 0.23}}}